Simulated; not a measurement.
{"formula": "LuRh3B", "space_group": "Pm-3m", "property": "surface energy and work function", "of": {"face": "(1 1 0)", "termination": "half a plane of Rh, with LuRhB at 1.46 Å beneath it as cut"}, "method": {"name": "r²SCAN on a slab", "program": "dft", "known_error": "In our r²SCAN tests, work functions were 0.2 eV too low on average and up to 0.7 (37 faces of 16 crystals), and five elements' mean surface energies within 21% of measurement; compounds' are untested."}, "notes": ["The surface stress is rough: in our test on one face of a metal, it went from 0.8 to 1.9 N/m with the mesh and the thickness.", "The cut leaves half of one plane on each side, and a face that ends in a whole plane can have very different values.", "The cut breaks 24.7 Lu–Rh (2.93 Å), 24.7 Rh–Rh (2.93 Å) and 8.2 Rh–B (2.07 Å) bonds per nm², for the two new faces together.", "The slab is bare and stoichiometric. A learned potential (PET-OMat) chose its cut and starting positions, from which r²SCAN relaxed it. A reconstruction may have been missed, and no other thickness was tried."], "caution": "Some of these results are doubtful; see the notes after them.", "structure": {"cell": {"a": 4.142}, "sites": [["Lu", "1a", 0, 0, 0], ["Rh", "3c", 0, 0.5, 0.5], ["B", "1b", 0.5, 0.5, 0.5]], "relaxed_in": "r²SCAN", "starting_structure": "a measured one from the Crystallography Open Database", "slab": {"atoms": 40, "thickness_A": 11.7, "surface_cell": {"a": 5.86, "b": 8.28, "gamma": 90.0}}}, "values": {"surface_energy_J_per_m2": 2.3, "work_function_eV": 4.15, "tensile_surface_stress_averaged_over_directions_N_per_m": 2.0, "outer_atoms_move_out_from_slab_middle_A": {"Rh": -0.2}}, "ground_state": {"method": "r²SCAN", "program": "dft", "energy_above_hull_meV_per_atom": 0, "magnetic_order": "ferromagnetic", "kind_of_order_is_decided_in_this_method": false}, "notes_on_the_results": {"notes": ["The slab loses the crystal's weak moments, of up to 0.15 μB, so its energy is counted from the crystal without them. A run can lose moments even where they would lower its energy, so a slab with moments may be lower.", "Another cut of this face gives 2.32 J/m², as the mean of its two sides.", "The remaining notes are on the crystal's structure and ground state.", "The magnetic order is undecided, since the lowest states are too close to rank with confidence. DFT often gives a metal weak moments that the real one lacks, so this one's may not be real."]}, "run_times": {"this_property": ["The learned potential PET-OMat, first guess at the structure, which DFT may not use (5 atoms): 10 s on 4 vCPUs (AMD EPYC).", "The learned potential PET-OMat, screening and relaxations of candidate slabs, 3 runs (at most 96 atoms): from 29 s (1 face) to 70 s (7 faces) on 16 vCPUs (AMD EPYC), summing to 2.5 min.", "r²SCAN relaxation in a fixed cell (15 atoms, 81 k-points, spin-polarised, cell with vacuum, 5 steps): 2.6 min on 4 vCPUs (Intel Xeon Platinum 8259CL).", "r²SCAN relaxation in a fixed cell, 2 runs (spin-polarised, cell with vacuum, 5 steps): 7 s (40 atoms, 35 k-points) and 9 s (50 atoms, 28 k-points) on one H100 GPU.", "r²SCAN relaxation in a fixed cell (40 atoms, 35 k-points, spin-polarised, cell with vacuum, 5 steps): 3.2 min on 16 vCPUs (Intel Xeon 6975P-C).", "r²SCAN single point, 7 runs: from 31 s (5 atoms, 3,136 k-points, spin-polarised) to 4.6 min (10 atoms, 1,610 k-points, spin-polarised) on 4 vCPUs, summing to 13 min.", "r²SCAN single point, 2 runs (spin-polarised): 3.4 min (10 atoms, 1,680 k-points) and 4.4 min (50 atoms, 60 k-points, cell with vacuum) on 16 vCPUs (AMD EPYC).", "r²SCAN single point (10 atoms, 1,680 k-points, spin-polarised): 8 s on one H100 GPU.", "r²SCAN relaxation in a fixed cell, 2 runs (spin-polarised, cell with vacuum, 5 steps): 50 s (25 atoms, 49 k-points) and 54 s (20 atoms, 63 k-points) on 16 vCPUs (AMD EPYC).", "r²SCAN single point, 2 runs (spin-polarised, cell with vacuum): 47 s (25 atoms, 100 k-points) and 90 s (20 atoms, 140 k-points) on 16 vCPUs (AMD EPYC).", "r²SCAN single point, 4 runs (5 atoms, spin-polarised): from 2.0 min (2,800 k-points) to 2.8 min (3,220 k-points) on 4 vCPUs (AMD EPYC), summing to 9.6 min.", "Together these used 6.3 vCPU-hours and 24 s of an H100.", "These runs were for 5 cuts of its faces together."]}}